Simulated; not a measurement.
{"formula": "Ba3CaFe2O9", "space_group": "P6_3/mmc", "property": "shifts of the vibrations at Γ with pressure", "method": {"name": "harmonic modes at Γ, from force constants by displacements in r²SCAN+U, in cells with 2% less and more volume, with the shape and atoms relaxed, in the same magnetic order", "program": "The DFT code, with our own scripts for the modes and their slopes", "known_error": "We haven't tested a magnet's slopes against measurement, but in 14 insulators without moments, half of 62 measured slopes, all under 10 cm⁻¹ per GPa, were met within 0.4."}, "notes": ["A Grüneisen parameter is −d ln ν/d ln V, and a slope is that times the frequency over the bulk modulus, both at zero pressure and 0 K.", "In our tests, two codes' Grüneisen parameters differed by up to 0.15 for lines above 170 cm⁻¹, and mostly by up to 0.4 for those from 90 to 150, and none under 90 was compared. For a line near 90 cm⁻¹ that pressure softens fast, they were −5.9 and −4.4.", "Polar modes are taken at their transverse frequencies.", "The remaining notes are on the crystal's structure and ground state.", "In our tests on oxides, the gap in r²SCAN with a U missed measured ones by 0.5 eV on average, and was about as often too wide as too narrow.", "r²SCAN+U can choose the wrong magnetic order, or give one to a crystal that really has none."], "structure": {"cell": {"a": 5.798, "c": 14.208}, "sites": [["Ba", "2b", 0, 0, 0.25], ["Ba", "4f", "1/3", "2/3", 0.092], ["Ca", "2a", 0, 0, 0], ["Fe", "4f", "1/3", "2/3", 0.6584], ["O", "6h", 0.5237, 0.0474, 0.25], ["O", "12k", 0.1821, 0.3642, 0.5918]], "relaxed_in": "r²SCAN+U (U = 2.5 eV on Fe)", "starting_structure": "a guess, made by putting other elements into another crystal's structure, and relaxing or resizing it with learned potentials"}, "values": {"highest_mode_slope_cm-1_per_GPa": 8.3, "highest_mode_gruneisen_parameter": 1.22, "least_gruneisen_parameter_of_modes_from_50_cm-1": 0.54, "modes": [{"frequency_cm-1": 59, "symmetry": "E2u", "allowed_in": "neither Raman nor infrared", "gruneisen_parameter": 2.5, "slope_cm-1_per_GPa": 1.3, "kinetic_energy_and_motion": "Ba 62%, O 22%"}, {"frequency_cm-1": 69, "symmetry": "E2g", "allowed_in": "Raman", "gruneisen_parameter": 1.6, "slope_cm-1_per_GPa": 1.0, "kinetic_energy_and_motion": "Ba 80%"}, {"frequency_cm-1": 71, "symmetry": "B1g", "allowed_in": "neither Raman nor infrared", "gruneisen_parameter": 3.2, "slope_cm-1_per_GPa": 2.0, "kinetic_energy_and_motion": "Ba 99%"}, {"frequency_cm-1": 77, "symmetry": "A2u", "allowed_in": "infrared", "gruneisen_parameter": 4.2, "slope_cm-1_per_GPa": 2.9, "kinetic_energy_and_motion": "Ba 75%"}, {"frequency_cm-1": 81, "symmetry": "A1g", "allowed_in": "Raman", "gruneisen_parameter": 3.1, "slope_cm-1_per_GPa": 2.3, "kinetic_energy_and_motion": "Ba 100%"}, {"frequency_cm-1": 85, "symmetry": "E1g", "allowed_in": "Raman", "gruneisen_parameter": 2.1, "slope_cm-1_per_GPa": 1.6, "kinetic_energy_and_motion": "Ba 52%, O 39%"}, {"frequency_cm-1": 90, "symmetry": "B2u", "allowed_in": "neither Raman nor infrared", "gruneisen_parameter": 2.4, "slope_cm-1_per_GPa": 1.9, "kinetic_energy_and_motion": "Ba 99%"}, {"frequency_cm-1": 104, "symmetry": "E1u", "allowed_in": "infrared", "gruneisen_parameter": 2.4, "slope_cm-1_per_GPa": 2.2, "kinetic_energy_and_motion": "Ba 99%"}, {"frequency_cm-1": 107, "symmetry": "A2g", "allowed_in": "neither Raman nor infrared", "gruneisen_parameter": 3.5, "slope_cm-1_per_GPa": 3.4, "kinetic_energy_and_motion": "O 100%; turns Fe₂O₉ groups"}, {"frequency_cm-1": 110, "symmetry": "E2g", "allowed_in": "Raman", "gruneisen_parameter": 2.3, "slope_cm-1_per_GPa": 2.3, "kinetic_energy_and_motion": "Ba 99%"}, {"frequency_cm-1": 110, "symmetry": "B1g", "allowed_in": "neither Raman nor infrared", "gruneisen_parameter": 1.7, "slope_cm-1_per_GPa": 1.7, "kinetic_energy_and_motion": "Ba 97%"}, {"frequency_cm-1": 118, "symmetry": "E1g", "allowed_in": "Raman", "gruneisen_parameter": 3.1, "slope_cm-1_per_GPa": 3.3, "kinetic_energy_and_motion": "Ba 47%, O 46%"}, {"frequency_cm-1": 124, "symmetry": "A2u", "allowed_in": "infrared", "gruneisen_parameter": 2.5, "slope_cm-1_per_GPa": 2.7, "kinetic_energy_and_motion": "Ba 64%, Fe 18%, O 18%"}, {"frequency_cm-1": 126, "symmetry": "E2u", "allowed_in": "neither Raman nor infrared", "gruneisen_parameter": 3.4, "slope_cm-1_per_GPa": 3.8, "kinetic_energy_and_motion": "O 50%, Ba 36%; turns Fe₂O₉ groups"}, {"frequency_cm-1": 131, "symmetry": "E1u", "allowed_in": "infrared", "gruneisen_parameter": 3.3, "slope_cm-1_per_GPa": 4.0, "kinetic_energy_and_motion": "Ba 41%, O 34%, Fe 20%"}, {"frequency_cm-1": 140, "symmetry": "B1u", "allowed_in": "neither Raman nor infrared", "gruneisen_parameter": 2.5, "slope_cm-1_per_GPa": 3.2, "kinetic_energy_and_motion": "O 100%; turns Fe₂O₉ groups"}, {"frequency_cm-1": 146, "symmetry": "E2g", "allowed_in": "Raman", "gruneisen_parameter": 2.8, "slope_cm-1_per_GPa": 3.7, "kinetic_energy_and_motion": "O 59%, Fe 22%, Ba 19%; shifts Fe₂O₉ groups"}, {"frequency_cm-1": 165, "symmetry": "B1g", "allowed_in": "neither Raman nor infrared", "gruneisen_parameter": 1.7, "slope_cm-1_per_GPa": 2.5, "kinetic_energy_and_motion": "Fe 56%, O 40%; shifts Fe₂O₉ groups"}, {"frequency_cm-1": 165, "symmetry": "B2g", "allowed_in": "neither Raman nor infrared", "gruneisen_parameter": 1.7, "slope_cm-1_per_GPa": 2.6, "kinetic_energy_and_motion": "O 100%; bends Fe₂O₉ groups"}, {"frequency_cm-1": 189, "symmetry": "E2g", "allowed_in": "Raman", "gruneisen_parameter": 1.45, "slope_cm-1_per_GPa": 2.5, "kinetic_energy_and_motion": "O 88%; bends Fe₂O₉ groups"}, {"frequency_cm-1": 193, "symmetry": "A1u", "allowed_in": "neither Raman nor infrared", "gruneisen_parameter": 1.53, "slope_cm-1_per_GPa": 2.6, "kinetic_energy_and_motion": "O 100%; bends Fe₂O₉ groups"}, {"frequency_cm-1": 205, "symmetry": "E1u", "allowed_in": "infrared", "gruneisen_parameter": 1.1, "slope_cm-1_per_GPa": 2.0, "kinetic_energy_and_motion": "O 97%; bends Fe₂O₉ groups"}, {"frequency_cm-1": 229, "symmetry": "B2u", "allowed_in": "neither Raman nor infrared", "gruneisen_parameter": 1.34, "slope_cm-1_per_GPa": 2.8, "kinetic_energy_and_motion": "Ca 61%, O 25%"}, {"frequency_cm-1": 240, "symmetry": "E2u", "allowed_in": "neither Raman nor infrared", "gruneisen_parameter": 0.89, "slope_cm-1_per_GPa": 1.9, "kinetic_energy_and_motion": "Ca 56%, O 31%"}, {"frequency_cm-1": 254, "symmetry": "A2g", "allowed_in": "neither Raman nor infrared", "gruneisen_parameter": 1.49, "slope_cm-1_per_GPa": 3.4, "kinetic_energy_and_motion": "O 100%; bends Fe₂O₉ groups"}, {"frequency_cm-1": 258, "symmetry": "B1u", "allowed_in": "neither Raman nor infrared", "gruneisen_parameter": 1.44, "slope_cm-1_per_GPa": 3.3, "kinetic_energy_and_motion": "O 100%; bends Fe₂O₉ groups"}, {"frequency_cm-1": 273, "symmetry": "E1u", "allowed_in": "infrared", "gruneisen_parameter": 1.67, "slope_cm-1_per_GPa": 4.1, "kinetic_energy_and_motion": "Ca 85%"}, {"frequency_cm-1": 275, "symmetry": "A2u", "allowed_in": "infrared", "gruneisen_parameter": 1.75, "slope_cm-1_per_GPa": 4.3, "kinetic_energy_and_motion": "Ca 84%"}, {"frequency_cm-1": 297, "symmetry": "E1g", "allowed_in": "Raman", "gruneisen_parameter": 0.73, "slope_cm-1_per_GPa": 1.9, "kinetic_energy_and_motion": "Fe 55%, O 45%; bends Fe₂O₉ groups"}, {"frequency_cm-1": 310, "symmetry": "E2u", "allowed_in": "neither Raman nor infrared", "gruneisen_parameter": 1.0, "slope_cm-1_per_GPa": 2.8, "kinetic_energy_and_motion": "O 85%; bends Fe₂O₉ groups"}, {"frequency_cm-1": 318, "symmetry": "A1g", "allowed_in": "Raman", "gruneisen_parameter": 0.91, "slope_cm-1_per_GPa": 2.6, "kinetic_energy_and_motion": "O 62%, Fe 38%; bends Fe₂O₉ groups"}, {"frequency_cm-1": 325, "symmetry": "E1u", "allowed_in": "infrared", "gruneisen_parameter": 0.86, "slope_cm-1_per_GPa": 2.5, "kinetic_energy_and_motion": "O 98%; bends Fe₂O₉ groups"}, {"frequency_cm-1": 340, "symmetry": "E2u", "allowed_in": "neither Raman nor infrared", "gruneisen_parameter": 1.19, "slope_cm-1_per_GPa": 3.6, "kinetic_energy_and_motion": "Fe 45%, O 31%, Ca 23%"}, {"frequency_cm-1": 344, "symmetry": "E1g", "allowed_in": "Raman", "gruneisen_parameter": 0.85, "slope_cm-1_per_GPa": 2.6, "kinetic_energy_and_motion": "O 88%; bends Fe₂O₉ groups"}, {"frequency_cm-1": 344, "symmetry": "E2g", "allowed_in": "Raman", "gruneisen_parameter": 0.82, "slope_cm-1_per_GPa": 2.5, "kinetic_energy_and_motion": "O 99%; bends Fe₂O₉ groups"}, {"frequency_cm-1": 367, "symmetry": "B2u", "allowed_in": "neither Raman nor infrared", "gruneisen_parameter": 0.98, "slope_cm-1_per_GPa": 3.2, "kinetic_energy_and_motion": "O 38%, Ca 35%, Fe 26%; bends Fe₂O₉ groups"}, {"frequency_cm-1": 387, "symmetry": "A2u", "allowed_in": "infrared", "gruneisen_parameter": 0.62, "slope_cm-1_per_GPa": 2.1, "kinetic_energy_and_motion": "O 61%, Fe 36%; bends Fe₂O₉ groups"}, {"frequency_cm-1": 406, "symmetry": "B1g", "allowed_in": "neither Raman nor infrared", "gruneisen_parameter": 0.55, "slope_cm-1_per_GPa": 2.0, "kinetic_energy_and_motion": "O 87%; bends Fe₂O₉ groups"}, {"frequency_cm-1": 427, "symmetry": "E2u", "allowed_in": "neither Raman nor infrared", "gruneisen_parameter": 0.92, "slope_cm-1_per_GPa": 3.5, "kinetic_energy_and_motion": "O 92%"}, {"frequency_cm-1": 428, "symmetry": "E1g", "allowed_in": "Raman", "gruneisen_parameter": 0.91, "slope_cm-1_per_GPa": 3.5, "kinetic_energy_and_motion": "O 94%; bends Fe₂O₉ groups"}, {"frequency_cm-1": 432, "symmetry": "E2g", "allowed_in": "Raman", "gruneisen_parameter": 0.62, "slope_cm-1_per_GPa": 2.4, "kinetic_energy_and_motion": "O 78%, Fe 22%; bends Fe₂O₉ groups"}, {"frequency_cm-1": 436, "symmetry": "E1u", "allowed_in": "infrared", "gruneisen_parameter": 0.65, "slope_cm-1_per_GPa": 2.5, "kinetic_energy_and_motion": "O 77%, Fe 21%; bends Fe₂O₉ groups"}, {"frequency_cm-1": 443, "symmetry": "B2u", "allowed_in": "neither Raman nor infrared", "gruneisen_parameter": 0.57, "slope_cm-1_per_GPa": 2.3, "kinetic_energy_and_motion": "O 59%, Fe 40%; bends Fe₂O₉ groups"}, {"frequency_cm-1": 449, "symmetry": "A1g", "allowed_in": "Raman", "gruneisen_parameter": 0.54, "slope_cm-1_per_GPa": 2.2, "kinetic_energy_and_motion": "O 56%, Fe 43%; bends Fe₂O₉ groups"}, {"frequency_cm-1": 473, "symmetry": "E2g", "allowed_in": "Raman", "gruneisen_parameter": 0.75, "slope_cm-1_per_GPa": 3.2, "kinetic_energy_and_motion": "O 88%; stretches Fe–O"}, {"frequency_cm-1": 476, "symmetry": "E1u", "allowed_in": "infrared", "gruneisen_parameter": 0.79, "slope_cm-1_per_GPa": 3.4, "kinetic_energy_and_motion": "O 82%, Fe 16%; stretches Fe–O"}, {"frequency_cm-1": 503, "symmetry": "A2u", "allowed_in": "infrared", "gruneisen_parameter": 1.03, "slope_cm-1_per_GPa": 4.7, "kinetic_energy_and_motion": "O 75%, Fe 23%; stretches Fe–O"}, {"frequency_cm-1": 550, "symmetry": "B1g", "allowed_in": "neither Raman nor infrared", "gruneisen_parameter": 1.23, "slope_cm-1_per_GPa": 6.1, "kinetic_energy_and_motion": "O 79%, Fe 21%; stretches Fe–O"}, {"frequency_cm-1": 586, "symmetry": "E1g", "allowed_in": "Raman", "gruneisen_parameter": 1.68, "slope_cm-1_per_GPa": 8.9, "kinetic_energy_and_motion": "O 88%; stretches Fe–O antisymmetrically"}, {"frequency_cm-1": 586, "symmetry": "A1g", "allowed_in": "Raman", "gruneisen_parameter": 0.61, "slope_cm-1_per_GPa": 3.2, "kinetic_energy_and_motion": "O 93%; stretches Fe–O symmetrically"}, {"frequency_cm-1": 589, "symmetry": "B2u", "allowed_in": "neither Raman nor infrared", "gruneisen_parameter": 0.62, "slope_cm-1_per_GPa": 3.3, "kinetic_energy_and_motion": "O 92%; stretches Fe–O symmetrically"}, {"frequency_cm-1": 604, "symmetry": "E2u", "allowed_in": "neither Raman nor infrared", "gruneisen_parameter": 1.62, "slope_cm-1_per_GPa": 8.8, "kinetic_energy_and_motion": "O 88%; stretches Fe–O antisymmetrically"}, {"frequency_cm-1": 604, "symmetry": "E2g", "allowed_in": "Raman", "gruneisen_parameter": 1.53, "slope_cm-1_per_GPa": 8.3, "kinetic_energy_and_motion": "O 76%, Fe 24%; stretches Fe–O antisymmetrically"}, {"frequency_cm-1": 623, "symmetry": "E1u", "allowed_in": "infrared", "gruneisen_parameter": 1.5, "slope_cm-1_per_GPa": 8.4, "kinetic_energy_and_motion": "O 78%, Fe 22%; stretches Fe–O antisymmetrically"}, {"frequency_cm-1": 651, "symmetry": "A2u", "allowed_in": "infrared", "gruneisen_parameter": 1.65, "slope_cm-1_per_GPa": 9.6, "kinetic_energy_and_motion": "O 97%; stretches Fe–O symmetrically"}, {"frequency_cm-1": 745, "symmetry": "B1g", "allowed_in": "neither Raman nor infrared", "gruneisen_parameter": 1.24, "slope_cm-1_per_GPa": 8.3, "kinetic_energy_and_motion": "O 90%; stretches Fe–O symmetrically"}, {"frequency_cm-1": 745, "symmetry": "B2u", "allowed_in": "neither Raman nor infrared", "gruneisen_parameter": 1.29, "slope_cm-1_per_GPa": 8.7, "kinetic_energy_and_motion": "O 85%; stretches Fe–O symmetrically"}, {"frequency_cm-1": 755, "symmetry": "A1g", "allowed_in": "Raman", "gruneisen_parameter": 1.22, "slope_cm-1_per_GPa": 8.3, "kinetic_energy_and_motion": "O 89%; stretches Fe–O symmetrically"}], "bulk_modulus_GPa": 111, "percent_change_of_axes_for_1_percent_of_volume": {"a": 0.34, "c": 0.32}}, "ground_state": {"method": "r²SCAN+U", "program": "dft", "energy_above_hull_meV_per_atom": 0, "magnetic_order": "antiferromagnetic"}, "notes_on_the_results": {"notes": ["A separate calculation of its harmonic spectrum, by frozen waves, found no imaginary mode at its own wavevectors."]}, "run_times": {"this_property": ["r²SCAN+U relaxation in a fixed cell, 5 runs (30 atoms, 147 k-points, spin-polarised): from 36 s (2 steps) to 78 s (5 steps) on 16 vCPUs (AMD EPYC), summing to 4.7 min.", "r²SCAN+U finite-difference Γ-point phonons with their ground state, 3 runs (30 atoms, 50 k-points, spin-polarised): 11 to 19 min each on 16 vCPUs (Intel Xeon), summing to 43 min.", "Together these used 13 vCPU-hours."]}}